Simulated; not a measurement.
{"formula": "CrNbVO6", "space_group": "P4_2nm", "property": "relaxed structure and formation energy", "method": {"name": "r²SCAN+U (U = 1 eV on Cr and 1 eV on V)", "program": "dft", "known_error": "On oxides and halides with a U in our tests, it missed measured formation enthalpies by 0.03 eV per atom and volumes by 1% on average. Its competing phases and elements may have used any of our builds. Put on one zero, their energies agreed within 0.13 meV per atom in nine of ten, but about one magnetic run in fifty ended in another state."}, "notes": ["The hull is built from a list of measured and predicted phases of these elements, in the same method. Most of those were relaxed by a learned potential and then loosely by DFT, which in a few left the potential's cell as it was.", "The energies of the metals with a U, and of O₂, F₂ and Cl₂, each have a shift that is fitted to measured formation enthalpies.", "A label such as O1 counts that element's sites, in the structure's order.", "The formation energy is relative to Cr's fitted energy, bcc Nb, V's fitted energy and O₂'s fitted energy.", "Our list of phases has no other structure of this formula, so none was compared.", "In our tests on oxides, the gap in r²SCAN with a U missed measured ones by 0.5 eV on average, and was about as often too wide as too narrow.", "r²SCAN+U can choose the wrong magnetic order, or give one to a crystal that really has none."], "caution": "Some of these results are doubtful; see the notes after them.", "structure": {"cell": {"a": 4.583, "c": 8.994}, "sites": [["Cr", "2a", 0, 0, 0], ["Nb", "2a", 0, 0, 0.3363], ["V", "2a", 0, 0, 0.6684], ["O", "4c", 0.1927, 0.1927, 0.8305], ["O", "4c", 0.1971, 0.1971, 0.4987], ["O", "4c", 0.2053, 0.2053, 0.1662]], "relaxed_in": "r²SCAN+U (U = 1 eV on Cr and 1 eV on V)", "before_relaxation": {"source": "a calculated one from the Alexandria database", "space_group": "P4_2nm", "cell": {"a": 4.662, "c": 9.139}, "sites": [["Cr", "2a", 0, 0, 0], ["Nb", "2a", 0, 0, 0.3356], ["V", "2a", 0, 0, 0.6684], ["O", "4c", 0.1927, 0.1927, 0.8303], ["O", "4c", 0.1958, 0.1958, 0.4995], ["O", "4c", 0.2049, 0.2049, 0.1678]]}}, "values": {"formation_energy_eV_per_atom": -2.649, "energy_above_hull_meV_per_atom": 9, "band_gap_eV": 0.94, "gap_is_direct": false, "least_direct_gap_eV": 1.02, "density_g_per_cm3": 5.13, "volume_Å3_per_atom": 10.49, "magnetic_order": "ferromagnetic", "kind_of_order_is_decided_in_this_method": true, "net_moment_μB_per_formula_unit": 4.0, "dimensions_of_bonding": 3, "is_polar": true, "nearest_neighbours_Å": {"V–O": 1.91, "Nb–O": 1.94, "Cr–O": 1.96}, "neighbours": {"Cr": "6 O (2 at 1.96, 2 at 1.97 and 2 at 2.00 Å) [CrO₆ octahedron, angles 79 to 99°]", "Nb": "6 O (2 at 1.94, 2 at 1.99 and 2 at 2.03 Å) [NbO₆ octahedron, angles 82 to 98°]", "V": "6 O (2 at 1.91, 2 at 1.92 and 2 at 1.99 Å) [VO₆ octahedron, angles 80 to 99°]", "O1": "1 V at 1.92 Å, 1 Cr at 1.97 Å and 1 Nb at 1.99 Å", "O2": "1 Nb at 1.94 Å, 1 Cr at 1.96 Å and 1 V at 1.99 Å", "O3": "1 V at 1.91 Å, 1 Cr at 2.00 Å and 1 Nb at 2.03 Å"}, "shortest_distances_of_other_pairs_Å": {"Cr–V": 2.98, "Nb–V": 2.99, "Cr–Nb": 3.02}, "lowest_mixture_of_other_formulas": [{"formula": "CrNbO4", "space_group": "C2/m", "share_of_atoms": 0.667, "formation_energy_eV_per_atom": -2.755, "structure_is_from": "Alexandria"}, {"formula": "VO2", "space_group": "P2_1/c", "share_of_atoms": 0.333, "formation_energy_eV_per_atom": -2.465, "structure_is_from": "our own calculations"}], "energy_above_that_mixture_meV_per_atom": 9}, "notes_on_the_results": {"notes": ["A learned potential took the relaxation's first steps, and DFT finished it. Its relaxation looked for no distortion of lower symmetry, except any that an order of spins or orbitals brings. A separate calculation of its harmonic phonons, in the same method, gave an imaginary mode. That may mean that the crystal would distort at 0 K, but in a metal or a magnet it can also be only an error of that calculation. These values are for the structure as given.", "Through its 6 O, Cr shares edges with 1 Nb and 1 V, and corners with 4 Nb and 4 V. Through its 6 O, Nb shares edges with 1 Cr and 1 V, and corners with 4 Cr and 4 V. Through its 6 O, V shares edges with 1 Cr and 1 Nb, and corners with 4 Cr and 4 Nb.", "Occupations of the d shells' natural orbitals, out of 1 for each spin, with U = 1 eV on Cr and 1 eV on V: Cr, majority 0.97 × 2, 0.95, 0.32, 0.31 and minority 0.24, 0.23, 0.09 × 2, 0.07; V, majority 0.97, 0.36, 0.30, 0.26, 0.24 and minority 0.29, 0.28, 0.16, 0.15, 0.09.", "The electrons with a U may settle in several states, and this is the lowest that a search found in this cell.", "The band gap is indirect, from a point near k = (0.45, 0.06, 0.5) to a point near k = (0.22, 0.22, 0). Both edges of the gap belong to the majority spin. The least direct gap within one spin lies at a point near k = (0.23, 0.23, 0). Here k is in the reciprocal axes of the conventional cell."]}, "run_times": {"relaxation_and_ground_state": ["The learned potential PET-OMat, first guess at the structure, which DFT may not use (18 atoms): 9 s on 4 vCPUs (AMD EPYC).", "r²SCAN+U single point, 12 runs (18 atoms): from 12 s (36 k-points, spin-polarised, light settings) to 42 s (100 k-points, spin-polarised, light settings) on 4 vCPUs (AMD EPYC), summing to 4.8 min.", "r²SCAN+U single point, 12 runs (spin-polarised): from 19 s (18 atoms, 256 k-points) to 2.3 min (72 atoms, 48 k-points) on 16 vCPUs (AMD EPYC), summing to 8.1 min.", "r²SCAN+U search for the lowest filling of the orbitals, 2 runs (18 atoms, 18 k-points, spin-polarised, light settings): 11 to 44 s each on 4 vCPUs (AMD EPYC).", "r²SCAN+U relaxation, 2 runs (18 atoms, spin-polarised, 7 steps): 25 s (100 k-points) and 27 s (75 k-points) on 16 vCPUs (AMD EPYC).", "r²SCAN+U single point with band energies, 3 runs (18 atoms, 192 k-points, spin-polarised): from 17 s (bands at 18 k-points) to 33 s (bands at 73 k-points) on 16 vCPUs (AMD EPYC), summing to 68 s.", "Together these used 3.1 vCPU-hours."]}}